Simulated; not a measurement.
{"formula": "SrPdZn6", "space_group": "P4/mmm", "property": "optical response and colour of a metal", "method": {"name": "r²SCAN", "program": "dft", "known_error": "In our tests on 21 metals, its reflectance near 633 nm missed the measured one by 4 percentage points in the median, but by 19 to 28 in copper, TiN and AuAl₂, and in an earlier test by 38 in VN."}, "notes": ["The spectrum is that of independent particles, without local fields or spin–orbit coupling. The free electrons' damping isn't calculated, but taken as 0.1 eV. The transitions between bands are smeared by 0.1 eV, and their lifetimes, which would smooth peaks and dips, are left out.", "A reflectance is a flat surface's at normal incidence, and the colour is that of its mirror reflection in daylight. They and ε are means over polarisations. The film is free-standing and has that mean ε, and the sunlight is AM1.5G. The sphere is far smaller than the wavelength, and a value for a range is a mean over photon energy.", "The lowest plasmon is taken as the first energy at which ε₁ rises through zero with an ε₂ under 2, or under 5 if that zero is sharp. The strongest peak of energy loss can lie far higher. Over 8 eV ε₁ often grazes zero, so the plasmon can be many eV wide, and another zero could have counted. Its energy hasn't been tested against measurement."], "structure": {"cell": {"a": 4.363, "c": 7.917}, "sites": [["Sr", "1a", 0, 0, 0], ["Pd", "1b", 0, 0, 0.5], ["Zn", "2h", 0.5, 0.5, 0.1593], ["Zn", "4i", 0, 0.5, 0.3313]], "relaxed_in": "r²SCAN", "starting_structure": "a calculated one from the Alexandria database"}, "values": {"unscreened_plasma_energy_of_free_electrons_eV": 6.2, "least_unscreened_plasma_energy_over_polarisations_eV": 5.73, "polarisation_of_plasmon_and_onset": "across c", "lowest_plasmon_eV": 11.17, "interband_onset_eV": null, "reflectance_percent": {"450 nm": 70, "550 nm": 79, "633 nm": 82, "650 nm": 82}, "permittivity_at_633_nm": {"ε1": -22, "ε2": 13}, "interband_ε2": {"0.5 eV": 68, "0.75 eV": 42, "1 eV": 35, "1.25 eV": 37, "1.5 eV": 35, "2 eV": 11, "3 eV": 5.7, "5 eV": 3.5}, "plasmonic_quality_−ε1/ε2_at_633_nm": 1.7, "colour_CIELAB": {"L*": 91, "a*": 0, "b*": 6, "C*": 6}, "sunlight_absorbed_by_an_opaque_piece_percent": 22, "daylight_through_a_10_nm_film_percent": 31, "width_of_hyperbolic_range_eV": 0.0, "absorption_of_a_small_sphere_in_water_um2_per_um3": {"400 to 700 nm": 18, "700 to 1350 nm": 2.7}, "mean_interband_ε2_from_800_to_2500_nm": 41}, "ground_state": {"method": "r²SCAN", "program": "dft", "energy_above_hull_meV_per_atom": 117, "magnetic_order": "none"}, "notes_on_the_results": {"notes": ["The free electrons' plasma energy is 6.20 eV (6.4 across c and 5.7 along c). The plasmon is given for light polarised across c, where the crystal conducts best. With the transitions between bands, the lowest plasmon lies at 11.17 eV, where that polarisation's ε₁ rises through zero and ε₂, with the free electrons' part, is 0.81. By axis, the lowest plasmons are: none under 8 eV across c and 6.90 eV along c.", "For light polarised across c, the ε₂ of the transitions between bands is already over 1 at 0.3 eV, the lowest energy that is looked at, so no onset is given. A clear window, in which it stays under 1 just above the plasmon, is looked for only where the plasmon lies under 5 eV.", "Between 0.5 and 5 eV, a small sphere of it in water absorbs with its most prominent peak at 3.84 eV, where its cross-section for each volume is 101 μm² per μm³ and ε is −2.8 + 3.0i for the polarisation that absorbs most. By 5 eV that cross-section has risen further, to 147. The sphere's plasmon needs ε₁ near −3.5 and a small ε₂.", "From 6.90 eV to 7.07 eV, ε₁ is negative for one polarisation and positive for another. But to count as hyperbolic it has to be larger in size than ε₂ in both, and no such range is 0.05 eV wide. Within that stretch it comes nearest at 6.96 eV, where ε is −0.47 + 2.4i across c and 0.07 + 2.2i along c."]}, "run_times": {"this_property": ["r²SCAN single point with independent-particle optics (8 atoms, 384 k-points, 192-point k-mesh for the optics, 109 bands, k·p interpolation between the k-points): 1.9 min on 4 vCPUs (Intel Xeon)."]}}